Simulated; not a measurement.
{"formula": "Ag2HgSiTe3Se", "space_group": "Cm", "property": "point defect", "of": {"defect": "Se vacancy"}, "method": {"name": "DD-RSH-CAM supercell at one k-point, with the atoms held where r²SCAN+rVV10 left them after a search in PBEsol, and corrected for its size", "program": "VASP 6.6.1, with our DFT code for the band gap and the permittivities, and pydefect 0.10.1 for the correction", "known_error": "Seven anion vacancies' levels were 0.2 eV from measured ones on average."}, "notes": ["Those differ slightly, which adds to the error of any difference between the runs, and can by itself fail a check.", "The remaining notes are on the crystal's structure and ground state.", "r²SCAN+rVV10 puts Cu's and Ag's filled d levels too high, so such a compound's gap is typically 0.6 to 1.1 eV too narrow, and can close."], "caution": "Some of these results are doubtful; see the notes after them.", "values": {"host_band_gap_eV": 1.11, "stable_charges": [0], "further_charges_may_be_stable": true, "transition_levels": []}, "structure": {"cell": {"a": 8.889, "b": 8.701, "c": 7.447, "beta": 125.55}, "sites": [["Ag", "4b", 0, 0.2259, 0], ["Hg", "2a", 0.4059, 0, 0.4877], ["Si", "2a", 0.9628, 0, 0.532], ["Te", "2a", 0.3158, 0, 0.7897], ["Te", "4b", 0.3719, 0.2748, 0.27], ["Se", "2a", 0.8376, 0, 0.7218]], "relaxed_in": "r²SCAN+rVV10", "starting_structure": "a calculated one from the Open Quantum Materials Database"}, "ground_state": {"method": "r²SCAN+rVV10", "program": "our DFT code", "energy_above_hull_meV_per_atom": 45, "magnetic_order": "none"}, "notes_on_the_results": {"notes": ["Charges from +2 to 0 were calculated, in a supercell of 48 atoms whose images lie 11.5 Å apart. There, at one mean-value k-point, away from Γ, VASP relaxed six defect structures with PBEsol, and then, with r²SCAN+rVV10, the best at each charge that the defect held. A relaxation stops, often at its first step in the second functional, once it is predicted to gain under 4 meV more in the first or 8 meV in the second, and that gain is counted. One that runs out of steps may have up to 50 meV left. The size correction (after Kumagai and Oba) uses a static permittivity taken as 10.2 to 15.9 by axis. In our DFT code's perturbation theory with r²SCAN a polar vibration is too near zero in frequency to fix the permittivity, and that vibration is taken as real and very soft. That functional gives this crystal a direct gap of only 0.53 eV, so the permittivity is a rough one, from a coarse k-mesh that avoids the points of high symmetry.", "VASP then ran DD-RSH-CAM on one of the defect's structures and on the perfect cell, with the atoms held. Those are the states that were stable in r²SCAN or might become so, and the hybrid hasn't tested any other charge. The valence-band top is the perfect cell's highest level, moved by r²SCAN's step from its k-point to the true top, and the gap of 1.1 eV is DD-RSH-CAM's by our DFT code. These values leave out spin–orbit coupling, which narrows the ground state's gap by 0.09 eV. DD-RSH-CAM's share of exact exchange falls from 100% at short range to 10% at long range, which is the inverse of the crystal's electronic permittivity, and is half way between at 0.4 Å.", "The defect is neutral at every Fermi level, with no level found in the gap. No positive state was found to be stable in the gap. No negative state was found to be stable in the gap.", "Counting from the valence-band top, the study from r²SCAN+rVV10's energies, in HSE06's gap of 0.9 eV, has no level in the gap.", "At a charge of 0, its nearest Si (at first 2.25 Å away) moves about 0.35 Å inwards, and its 2 nearest Ag (at first 2.60 Å away) move about 0.85 Å inwards.", "At a charge of 0, DD-RSH-CAM leaves a force of 0.7 eV/Å, net of any in the perfect cell, on an atom, so that state might gain up to some tenths of an eV by relaxing.", "No run was made at a negative charge, since the search stops where PBEsol shows no level of the defect's own for more electrons, so such a state isn't ruled out.", "The remaining notes are on the crystal's structure and ground state.", "The crystal's relaxation moved far from the starting structure."]}, "run_times": {"this_property": ["Our DFT code, r²SCAN DFPT permittivity and Born charges with their ground state (8 atoms, 180 k-points, further k-points of its own for the field's response): 7.1 min on 4 vCPUs (Intel Xeon 6975P-C).", "Our DFT code, RPA@r²SCAN dielectric matrix at one q-point with its ground state (8 atoms, 3 k-points, 978 empty bands, 150 eV screening cutoff): 51 s on 16 vCPUs (Intel Xeon).", "Our DFT code, DD-RSH-CAM single point (8 atoms, 75 k-points): 3.9 min on 16 vCPUs (Intel Xeon).", "Our DFT code, DD-RSH-CAM's screened stand-in single point with band energies (8 atoms, 75 k-points, bands at 3 k-points): 2.5 min on 16 vCPUs (AMD EPYC).", "Our DFT code, r²SCAN single point, 2 runs (8 atoms): 20 s (36 k-points) and 98 s (180 k-points) on 4 vCPUs (Intel Xeon).", "Our DFT code, r²SCAN single point with band energies, 2 runs (8 atoms, 100 k-points): 19 s (bands at 5 k-points) and 61 s (bands at 177 k-points) on 4 vCPUs (Intel Xeon).", "Our DFT code, HSE06 single point with band energies (8 atoms, 75 k-points, bands at 3 k-points): 2.3 min on 16 vCPUs (Intel Xeon).", "Our DFT code, HSE06 single point (8 atoms, 75 k-points): 2.2 min on 16 vCPUs (AMD EPYC).", "Our DFT code, r²SCAN single point with band energies (8 atoms, 75 k-points, bands at 4 k-points): 15 s on 4 vCPUs (AMD EPYC).", "Our DFT code, r²SCAN DFPT permittivity and Born charges with their ground state (8 atoms, 32 k-points): 5.7 min on 4 vCPUs (AMD EPYC 9R45).", "Our DFT code, r²SCAN DFPT Γ-point phonons with their ground state (8 atoms, 32 k-points): 38 min on 4 vCPUs (Intel Xeon 6975P-C).", "pydefect, finite-size charge corrections, 3 runs: 2 s each on 4 vCPUs, summing to 6 s.", "Its runs, timed or not, include those on the perfect crystal, and the semilocal search for the defect's structures."]}}